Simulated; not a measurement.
{"formula": "Cs4NaCe3Se8", "space_group": "R-3m", "property": "magnetic ground state among collinear orders", "method": {"name": "r²SCAN+rVV10", "program": "dft", "known_error": "On compounds of Ce, Yb and the actinides in our tests, it told rightly whether a magnet has a net moment or is an antiferromagnet in 29 of 41, and gave moments to 30 of 43 that have no magnetic order. Its competing phases and elements may have used any of our builds. Put on one zero, their energies agreed within 0.13 meV per atom in nine of ten, but about one magnetic run in fifty ended in another state."}, "notes": ["The moments are spins alone, and a site's is that within a sphere whose radius is about 0.4 of its atom's shortest bond.", "A label such as Se2 counts that element's sites, in the structure's order.", "The polarisation is averaged over about 0.1 eV.", "r²SCAN leaves the 4f electron of trivalent Ce at the Fermi level, which can make an insulator a metal. A partly filled 4f shell has several states in r²SCAN, and a calculation can end in one that is up to 0.1 eV per atom above the lowest.", "r²SCAN+rVV10 can give a metal moments that are too large, or that the real one lacks, and can choose the wrong order.", "The moment on Ce is the spin alone, without the orbital moment, which opposes the spin and is usually larger."], "caution": "Some of these results are doubtful; see the notes after them.", "structure": {"cell": {"a": 8.677, "c": 24.764}, "sites": [["Cs", "3a", 0, 0, 0], ["Cs", "9e", 0.5, 0, 0], ["Na", "3b", 0, 0, 0.5], ["Ce", "9d", 0.5, 0, 0.5], ["Se", "6c", 0, 0, 0.23], ["Se", "18h", 0.1585, 0.8415, 0.1047]], "relaxed_in": "r²SCAN+rVV10", "starting_structure": "a calculated one from the Alexandria database"}, "values": {"magnetic_order": "ferromagnetic", "kind_of_order_is_decided_in_this_method": false, "net_moment_μB_per_formula_unit": 1.0, "magnetisation_T": 0.022, "site_moments_μB": {"Ce": 0.42, "Se2": -0.03}, "spin_polarisation_at_fermi_level_percent": 100, "whole_band_gap_of_the_insulating_spin_eV": 1.47, "list_of_orders": [{"order": "spins opposed in none of the Ce–Ce pairs at 4.34 Å and all at 8.63 Å", "energy_meV_per_magnetic_atom": -0.4}, {"order": "parallel spins", "energy_meV_per_magnetic_atom": 0}, {"order": "spins opposed in 2/3 of the Ce–Ce pairs at 4.34 Å and 1/3 at 8.63 Å", "energy_meV_per_magnetic_atom": 0.5}, {"order": "spins opposed in 2/3 of the Ce–Ce pairs at 4.34 Å and 2/3 at 8.63 Å", "energy_meV_per_magnetic_atom": 0.6}]}, "ground_state": {"method": "r²SCAN+rVV10", "program": "dft", "energy_above_hull_meV_per_atom": 17}, "notes_on_the_results": {"notes": ["By their coarse meshes of k-points, the list's energies can be several meV off.", "The magnetic order is undecided, since the lowest states are too close to rank with confidence. One of them has opposed spins and no net moment, and the values are for another.", "This is the lowest state found from five collinear starts. The list's distances and energies, per Ce, are from rougher runs with fewer k-points, on the structure relaxed from parallel spins. With the full k-points, and relaxed only where that promised a gain, the best other state lies within 0.1 meV per Ce of it. The list leaves out the state without moments, which lies at +92.", "The ground state's Fermi level lies less than 0.1 eV above a gap of about 0.6 eV, with 1 electron between them for every 16 atoms, and less than 0.1 eV below a gap of about 0.4 eV, with 2 holes between them for every 16 atoms. It is a half-metal, with its gap in the minority spin."]}}